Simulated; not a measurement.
{"formula": "La2SeSF2", "space_group": "P4mm", "property": "Pockels effect", "method": {"name": "r²SCAN perturbation theory for χ⁽²⁾, the Raman tensors, the Born charges and the vibrations at Γ, in a clamped cell at 0 K and at low optical frequency", "program": "The DFT code, with our own scripts for combining those by Veithen, Gonze and Ghosez's formula", "known_error": "In our tests on ten bulk crystals with gaps over 1.5 eV in r²SCAN, a main entry was typically 16% from the measured one and 0.6 to 1.3 times it, but three or four times off against films of AlN and GaN, and other entries were rougher."}, "notes": ["r is in Voigt's notation, with x, y and z along a, b and c. Symmetry gives the entries that aren't listed, and all change sign in the inverted crystal.", "Each largest value is over all polarisations of the light and directions of the field. The field's sense, which isn't given, is the one that makes r positive, and its parts' signs follow that.", "A field E changes the refractive index n by −n³rE/2.", "The remaining notes are on the crystal's structure and ground state.", "The gap in r²SCAN is typically 20 to 30% too narrow, by our tests."], "structure": {"cell": {"a": 4.106, "c": 7.08}, "sites": [["La", "1a", 0, 0, 0], ["La", "1b", 0.5, 0.5, 0.4475], ["Se", "1a", 0, 0, 0.5746], ["S", "1b", 0.5, 0.5, 0.8783], ["F", "2c", 0.5, 0, 0.2232]], "relaxed_in": "r²SCAN", "starting_structure": "a calculated one from the Open Quantum Materials Database"}, "values": {"largest_r_pm_per_V": 0.9, "largest_n3r_pm_per_V": 13.0, "largest_n3r_over_the_permittivity_along_the_field_pm_per_V": 0.76, "of_the_largest_r": {"light_polarised": "at θ = 90° from z, at any φ", "field": "along c", "electrons_part_pm_per_V": 0.26, "ions_part_pm_per_V": 0.64, "clamped_permittivity_along_the_field": 17.1, "vibrations_that_give_most": [{"frequency_cm-1": 160, "part_pm_per_V": 0.54, "kinetic_energy": "66% on La and 32% on Se"}, {"frequency_cm-1": 202, "part_pm_per_V": 0.38, "kinetic_energy": "60% on S, 21% on Se and 10% on F"}, {"frequency_cm-1": 142, "part_pm_per_V": -0.35, "kinetic_energy": "60% on La, 25% on Se and 11% on S"}]}, "r_pm_per_V": {"r13": -0.9, "r33": 0.75, "r51": -0.35}, "electrons_parts_pm_per_V": {"r13": -0.26, "r33": 0.08, "r51": -0.33}, "ions_parts_pm_per_V": {"r13": -0.64, "r33": 0.67, "r51": -0.03}, "refractive_indices_for_light_polarised": {"across c": 2.433, "along c": 2.173}}, "ground_state": {"method": "r²SCAN", "program": "dft", "energy_above_hull_meV_per_atom": 14, "magnetic_order": "none"}, "notes_on_the_results": {"notes": ["The electrons' response keeps r²SCAN's own gap, which is about 1.8 eV on its k-mesh, though a mesh can miss the band edges. The cell is clamped, as above its acoustic resonances, so the part that a piezoelectric strain adds is left out.", "The product n³r is largest for about the same light and field as r.", "The ratio of n³r to the clamped permittivity along the field is largest for about the same light and field as r."]}, "run_times": {"this_property": ["r²SCAN DFPT Raman tensors and χ⁽²⁾ with their ground state (6 atoms, 144 k-points, 245-point k-mesh for the density and further k-points of its own for the field's response): 58 s on 16 vCPUs (AMD EPYC).", "r²SCAN DFPT Γ-point phonons, permittivity and Born charges with their ground state (6 atoms, 128 k-points, further k-points of its own for the field's response): 58 s on 4 vCPUs (AMD EPYC).", "Together these used 19 vCPU-minutes."]}}